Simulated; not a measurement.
{"formula": "MgNiZn11", "space_group": "C2/m", "property": "plasma frequency and Fermi velocity", "method": {"name": "r²SCAN", "program": "The DFT code and BoltzTraP2 26.3.1", "known_error": "In our tests on 28 metals, its plasma frequencies missed the measured ones by 13% in the median and were mostly too high, most of all in the magnets Fe and FeSn, at 1.7 and 2.6 times the measured."}, "notes": ["BoltzTraP2 interpolated the bands from 2390 irreducible k-points. The sums over the Fermi surface are at 300 K, without spin–orbit coupling. The plasma frequency is Drude's, unscreened. All electrons are taken to have one mean free path λ, which isn't calculated. Correlations that make electrons heavier are left out."], "structure": {"cell": {"a": 5.025, "b": 12.363, "c": 6.536, "beta": 112.16}, "sites": [["Mg", "2a", 0, 0, 0], ["Ni", "2c", 0, 0, 0.5], ["Zn", "2d", 0, 0.5, 0.5], ["Zn", "4e", 0.25, 0.25, 0], ["Zn", "8j", 0.118, 0.3929, 0.2184], ["Zn", "8j", 0.162, 0.1706, 0.3557]], "relaxed_in": "r²SCAN", "starting_structure": "a calculated one from the Alexandria database"}, "values": {"plasma_frequency_eV": 5.91, "rms_fermi_velocity_1e5_m_per_s": 7.85, "resistivity_times_mean_free_path_1e-16_ohm_m2": 12.1, "lowest_plasma_frequency_eV": 5.45, "highest_plasma_frequency_eV": 6.13, "resistivity_times_mean_free_path_along_best_axis_1e-16_ohm_m2": 11.3, "resistivity_times_mean_free_path_along_worst_axis_1e-16_ohm_m2": 13.7}, "ground_state": {"method": "r²SCAN", "program": "dft", "energy_above_hull_meV_per_atom": 50, "magnetic_order": "none"}, "notes_on_the_results": {"notes": ["The plasma frequency is 6.13 eV along b, 6.11 at 15° from a and 5.45 at 15° from the normal to the ab plane, with a root mean square of 5.91. On their own k-mesh, these sums have 0.31 states per eV and atom at the Fermi level.", "The resistivity times λ is 11.3 × 10⁻¹⁶ Ω m² at 19° from [10−1], 11.6 along b and 13.7 at 3° from [101], with a harmonic mean of 12.1."]}, "run_times": {"this_property": ["r²SCAN single point with band energies, 8 runs (13 atoms, 288 k-points): from 13 s (bands at 124 k-points) to 46 s (bands at 320 k-points) on 16 vCPUs, summing to 3.2 min.", "BoltzTraP2, band interpolation and Boltzmann transport, 4 runs (13 atoms, 7 bands): from 10 s (124 irreducible k-points) to 50 s (2,390 irreducible k-points) on 4 vCPUs (AMD EPYC), summing to 92 s.", "Together these used 58 vCPU-minutes."]}}